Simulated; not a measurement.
{"material": "amorphous Sc₀.₉Mg₀.₁O₁.₄₅ on monolayer MoTe₂", "family": "amorphous insulators on monolayer channels", "design": {"channel": "MoTe2", "host": "Sc", "guest": "Mg", "share": 0.1, "nitrogen": 0}, "what": "one periodic stack of amorphous Sc₀.₉Mg₀.₁O₁.₄₅ and monolayer MoTe₂, with two interfaces", "formula": "Mg6Mo12Sc54H8O91Te24", "method": "A stack is periodic, with one perfect trigonal prismatic sheet of 12 formula units between the two faces of a film of the insulator. The film was melted and quenched alone by the learned potential PET-MAD, with every mass set to 25 u, and four hydrogens on each face, which extra anions balance (two H₂O in an oxide). Restraints kept it within 21 Å, the anions apart, and each hydrogen on an anion near its face. That potential, with D3's dispersion, laid the sheet on the film and set the stack's height. Then r²SCAN+rVV10 relaxed its atoms for up to about eight steps at Γ, and r²SCAN at one other k-point lined up the sheet and the film's middle by the potentials at their atoms. The insulator's edges are medians over 6 cells of the glass alone, which PET-MAD quenched and r²SCAN relaxed. They are from PBE0 with 1/ε∞ of exact exchange, in one snapshot of PET-MAD's zero-point and 300 K vibrations. The sheet is cut from the 2H crystal, as r²SCAN+rVV10 relaxes that. Its edges are the free sheet's in HSE06, each moved as spin–orbit coupling moves r²SCAN's. The code is our DFT code, but for the crystal, the spin–orbit shifts and the glass's ε∞, which are VASP's.", "check_against_measurements": {"summary": "This method failed its check, against 20 barriers for holes by photoemission on MoS₂ and WS₂ of one or more layers. A change of insulator was 1.31 eV off (root mean square), where 0.5 was allowed and predicting no change gives 1.28. The values were 1.0 eV off, and the worst, one each of TiO₂ and ZnO, 2.5 eV. Three changes of channel on silica were 0.95 eV off, against 0.57. Six conduction edges by internal photoemission were from 0.4 eV too low to 1.4 eV too high. These figures are from before hydrogen was tethered to the anions in the melt. The channel's gap, which the barrier for electrons subtracts, is unchecked, as are the density, the permittivity and the bonds.", "properties": {}}, "caveats": ["The barriers rest on the dipoles of the film's faces, which the potential and the assumed amount of hydrogen set, and the standard errors leave that out. The potential feels no long-range field, and nothing keeps a film unpolarised. So a stack's barriers are for the film's middle, between faces whose own can differ by 2 eV. An insulator that is grown on a sheet may meet it quite differently, and its screening of the sheet's gap isn't included.", "A stack has a gap if r²SCAN gives it over 0.3 eV at its one k-point. The others are averaged in, and the mean is unsound if they are the majority.", "By our own rule, a cell is partly crystallised if its cations' strongest Bragg peak is over half a perfect crystal's. Glassy ones have 0.15 to 0.4 of it, and some lie between.", "The hybrid's gaps of these glasses can miss those of real films by about 2 eV either way. Silica's is 9.9 eV against a measured 8.9 (Afanas'ev and Stesmans, 2000).", "The quick quench leaves defects in some films, such as molecules of water, or silicon with under four anions."], "this_stack": {"electron_barrier_ev": 2.387, "hole_barrier_ev": 2.204, "r2scan_gap_at_one_k_point_ev": 1.494}, "mean_of_all_stacks": {"electron_barrier_ev": 2.63, "hole_barrier_ev": 1.961, "percent_with_a_gap": 100.0}, "partly_crystallised": false, "strongest_bragg_peak_of_the_cations": 0.152, "closest_pair_across_without_hydrogen": {"atoms": "Te–O", "angstrom": 2.85}, "hydrogens_on_no_anion": 0, "oxygens_with_two_or_more_hydrogens": 0, "quench_ps": 13.8, "structure_from_learned_potential": {"lattice_angstrom": [[12.271, 0.0, 0.0], [-6.135, 10.627, 0.0], [0.0, 0.0, 24.916]], "sites_fractional": [["Mo", 0.1714, 0.668, 0.0749], ["Te", 0.8401, 0.3353, 0.0032], ["Te", 0.8421, 0.3368, 0.1469], ["Mo", 0.3394, 0.0035, 0.0759], ["Te", 0.005, 0.6669, 0.0022], ["Te", 0.0064, 0.6698, 0.1467], ["Mo", 0.1738, 0.1697, 0.0741], ["Te", 0.84, 0.8365, 0.0021], ["Te", 0.8402, 0.8366, 0.1462], ["Mo", 0.3413, 0.5035, 0.0746], ["Te", 0.0081, 0.17, 0.0015], ["Te", 0.0076, 0.1699, 0.1462], ["Mo", 0.5076, 0.8361, 0.0749], ["Te", 0.175, 0.5031, 0.003], ["Te", 0.1729, 0.5026, 0.1461], ["Mo", 0.5076, 0.3377, 0.0753], ["Te", 0.1742, 0.0028, 0.0022], ["Te", 0.172, 0.0026, 0.1466], ["Mo", 0.6733, 0.6703, 0.0742], ["Te", 0.3419, 0.3366, 0.0022], ["Te", 0.3396, 0.3354, 0.1462], ["Mo", 0.8412, 0.0037, 0.074], ["Te", 0.5066, 0.6703, 0.0021], ["Te", 0.5072, 0.6698, 0.1468], ["Mo", 0.6753, 0.1688, 0.0759], ["Te", 0.3384, 0.8366, 0.0045], ["Te", 0.3396, 0.835, 0.1467], ["Mo", 0.8395, 0.5027, 0.0752], ["Te", 0.5095, 0.1704, 0.0053], ["Te", 0.5075, 0.1699, 0.1472], ["Mo", 0.0065, 0.8356, 0.0741], ["Te", 0.6733, 0.5027, 0.0025], ["Te", 0.6733, 0.5046, 0.1471], ["Mo", 0.0078, 0.3362, 0.0742], ["Te", 0.6732, 0.0026, 0.0023], ["Te", 0.6746, 0.0015, 0.1469], ["Mg", 0.4722, 0.9002, 0.4929], ["O", 0.8564, 0.9608, 0.4958], ["O", 0.0061, 0.5009, 0.3682], ["O", 0.378, 0.7265, 0.6707], ["Sc", 0.9165, 0.3761, 0.4298], ["O", 0.1011, 0.2017, 0.7636], ["O", 0.5423, 0.7155, 0.3403], ["O", 0.263, 0.7193, 0.7827], ["O", 0.2679, 0.3211, 0.8632], ["O", 0.6978, 0.2559, 0.5895], ["Sc", 0.0039, 0.4477, 0.7152], ["Sc", 0.6129, 0.0356, 0.738], ["Sc", 0.5684, 0.8597, 0.8279], ["O", 0.1904, 0.4923, 0.6972], ["O", 0.2077, 0.85, 0.6444], ["Sc", 0.9116, 0.0522, 0.8003], ["O", 0.4105, 0.4376, 0.7338], ["O", 0.2042, 0.6417, 0.5976], ["O", 0.817, 0.1091, 0.5853], ["Sc", 0.6556, 0.6354, 0.5813], ["O", 0.4872, 0.4812, 0.3228], ["O", 0.7923, 0.6745, 0.7421], ["O", 0.8092, 0.119, 0.7572], ["Sc", 0.6965, 0.3675, 0.6553], ["O", 0.6674, 0.0542, 0.495], ["Sc", 0.1439, 0.2902, 0.4335], ["O", 0.4967, 0.2939, 0.4147], ["Mg", 0.2518, 0.698, 0.8619], ["O", 0.4838, 0.9884, 0.4138], ["Sc", 0.854, 0.5384, 0.5313], ["Sc", 0.6776, 0.0943, 0.4147], ["O", 0.5026, 0.6574, 0.8182], ["O", 0.6629, 0.3997, 0.505], ["O", 0.8689, 0.3129, 0.5113], ["O", 0.605, 0.5055, 0.7989], ["O", 0.0666, 0.0036, 0.8343], ["O", 0.6042, 0.0463, 0.8229], ["O", 0.4078, 0.0024, 0.743], ["Sc", 0.0653, 0.0183, 0.4875], ["Sc", 0.4048, 0.0992, 0.4207], ["Sc", 0.1824, 0.5776, 0.3942], ["O", 0.683, 0.9897, 0.6711], ["O", 0.3001, 0.0868, 0.3528], ["Sc", 0.1434, 0.8111, 0.4886], ["Sc", 0.4362, 0.3869, 0.6167], ["O", 0.319, 0.6872, 0.3451], ["Sc", 0.0185, 0.793, 0.8328], ["O", 0.8791, 0.5166, 0.4523], ["O", 0.9207, 0.9884, 0.3112], ["O", 0.8373, 0.7408, 0.8611], ["Sc", 0.8631, 0.0022, 0.3864], ["Sc", 0.4594, 0.3297, 0.4994], ["O", 0.4354, 0.0416, 0.6109], ["Sc", 0.2996, 0.5555, 0.6265], ["Sc", 0.4674, 0.6071, 0.4881], ["O", 0.8084, 0.4503, 0.719], ["O", 0.2584, 0.4303, 0.375], ["O", 0.5056, 0.4834, 0.5451], ["O", 0.1461, 0.7052, 0.4302], ["O", 0.5061, 0.307, 0.6679], ["O", 0.3208, 0.5569, 0.5386], ["Sc", 0.8252, 0.8069, 0.6871], ["O", 0.3232, 0.5274, 0.2412], ["O", 0.5227, 0.8458, 0.7508], ["O", 0.7484, 0.7022, 0.2817], ["O", 0.8125, 0.3901, 0.8683], ["Sc", 0.9963, 0.5323, 0.8534], ["O", 0.9244, 0.9736, 0.7236], ["Mg", 0.9319, 0.6528, 0.7251], ["Sc", 0.4085, 0.3879, 0.388], ["O", 0.3077, 0.3225, 0.4598], ["O", 0.7169, 0.2759, 0.4212], ["Sc", 0.0638, 0.6746, 0.6206], ["Sc", 0.2277, 0.8175, 0.7258], ["Sc", 0.238, 0.1464, 0.8614], ["O", 0.1407, 0.5109, 0.8752], ["O", 0.7462, 0.8913, 0.8247], ["O", 0.6867, 0.9697, 0.3718], ["Sc", 0.8046, 0.7778, 0.4721], ["O", 0.9713, 0.3954, 0.793], ["Sc", 0.7044, 0.9096, 0.5563], ["O", 0.2599, 0.471, 0.7895], ["Sc", 0.1412, 0.05, 0.7538], ["O", 0.2332, 0.0107, 0.4563], ["Sc", 0.5884, 0.545, 0.7077], ["Sc", 0.1439, 0.2433, 0.5832], ["Sc", 0.2244, 0.3541, 0.7201], ["Sc", 0.4871, 0.8179, 0.3781], ["O", 0.0439, 0.6587, 0.5367], ["O", 0.2678, 0.3629, 0.6377], ["O", 0.1005, 0.8543, 0.7591], ["Sc", 0.7373, 0.4513, 0.7931], ["O", 0.0698, 0.6333, 0.7002], ["O", 0.635, 0.7418, 0.5173], ["Sc", 0.3537, 0.6489, 0.7496], ["O", 0.9341, 0.1927, 0.8515], ["Sc", 0.3326, 0.054, 0.5487], ["Sc", 0.6698, 0.2404, 0.5096], ["O", 0.0609, 0.0844, 0.4107], ["O", 0.6375, 0.7263, 0.7204], ["O", 0.1388, 0.9746, 0.556], ["Sc", 0.3769, 0.5668, 0.3156], ["O", 0.6339, 0.264, 0.796], ["Sc", 0.6208, 0.0758, 0.6164], ["Sc", 0.8992, 0.321, 0.595], ["Sc", 0.4196, 0.1197, 0.6804], ["O", 0.0315, 0.097, 0.6277], ["Sc", 0.0983, 0.9549, 0.6334], ["O", 0.1042, 0.4364, 0.4551], ["Sc", 0.6893, 0.4329, 0.4226], ["Mg", 0.3446, 0.8315, 0.6032], ["O", 0.9319, 0.2856, 0.6711], ["Sc", 0.6967, 0.7092, 0.8024], ["O", 0.2314, 0.0764, 0.6833], ["Sc", 0.4689, 0.1155, 0.8107], ["O", 0.0821, 0.3761, 0.576], ["Sc", 0.8844, 0.1479, 0.5043], ["O", 0.549, 0.5365, 0.4305], ["O", 0.7974, 0.6605, 0.5327], ["Sc", 0.1508, 0.5324, 0.5299], ["O", 0.729, 0.8166, 0.6186], ["O", 0.7773, 0.5758, 0.3728], ["Mg", 0.1323, 0.9736, 0.3838], ["O", 0.0342, 0.8102, 0.3498], ["O", 0.4258, 0.8079, 0.8841], ["O", 0.8886, 0.1807, 0.4226], ["O", 0.3137, 0.1474, 0.7926], ["O", 0.3418, 0.235, 0.5651], ["O", 0.8936, 0.4833, 0.6086], ["Mg", 0.8928, 0.8154, 0.323], ["O", 0.3168, 0.8816, 0.5267], ["Sc", 0.8033, 0.2253, 0.818], ["Sc", 0.4157, 0.4647, 0.8151], ["O", 0.448, 0.747, 0.4522], ["O", 0.9906, 0.8352, 0.4642], ["O", 0.9578, 0.7773, 0.6522], ["O", 0.5363, 0.8864, 0.5815], ["O", 0.3756, 0.0991, 0.8835], ["Sc", 0.1174, 0.3553, 0.8384], ["O", 0.7942, 0.8116, 0.3928], ["Sc", 0.9711, 0.6452, 0.3876], ["O", 0.614, 0.1647, 0.6846], ["O", 0.4911, 0.5896, 0.6389], ["Sc", 0.5654, 0.7956, 0.6672], ["O", 0.9215, 0.6068, 0.8043], ["O", 0.6708, 0.5253, 0.6393], ["O", 0.1069, 0.7237, 0.8735], ["O", 0.0687, 0.1888, 0.5078], ["Sc", 0.8843, 0.1017, 0.6732], ["Sc", 0.6438, 0.6338, 0.3533], ["O", 0.4769, 0.1566, 0.4993], ["H", 0.7446, 0.6353, 0.2604], ["H", 0.3194, 0.0856, 0.3156], ["H", 0.3372, 0.4615, 0.2281], ["H", 0.8717, 0.9907, 0.2816], ["H", 0.7616, 0.3706, 0.9002], ["H", 0.836, 0.8039, 0.8838], ["H", 0.4386, 0.8697, 0.9109], ["H", 0.407, 0.0947, 0.9185]]}, "structure_after_r2scan": {"lattice_angstrom": [[12.271, 0.0, 0.0], [-6.135, 10.627, 0.0], [0.0, 0.0, 24.916]], "sites_fractional": [["Mo", 0.1629, 0.6654, 0.0777], ["Te", 0.8407, 0.3413, 0.0097], ["Te", 0.842, 0.3416, 0.1475], ["Mo", 0.3393, 0.0159, 0.0786], ["Te", 0.0038, 0.6718, 0.004], ["Te", 0.0057, 0.6745, 0.1521], ["Mo", 0.1647, 0.1658, 0.0776], ["Te", 0.8397, 0.8414, 0.0084], ["Te", 0.8405, 0.842, 0.1468], ["Mo", 0.3401, 0.5169, 0.0785], ["Te", 0.0076, 0.1752, 0.0034], ["Te", 0.007, 0.175, 0.1515], ["Mo", 0.5152, 0.8415, 0.0781], ["Te", 0.1749, 0.5086, 0.0042], ["Te", 0.1723, 0.5084, 0.152], ["Mo", 0.5157, 0.3422, 0.0787], ["Te", 0.1727, 0.0076, 0.004], ["Te", 0.1716, 0.007, 0.1517], ["Mo", 0.666, 0.6676, 0.0778], ["Te", 0.341, 0.3418, 0.0094], ["Te", 0.3393, 0.34, 0.1458], ["Mo", 0.8406, 0.016, 0.0773], ["Te", 0.5064, 0.6748, 0.0041], ["Te", 0.5073, 0.6749, 0.1521], ["Mo", 0.6674, 0.1662, 0.0788], ["Te", 0.3385, 0.8413, 0.0106], ["Te", 0.3389, 0.8399, 0.1472], ["Mo", 0.8391, 0.5151, 0.0786], ["Te", 0.5096, 0.176, 0.0066], ["Te", 0.5074, 0.1744, 0.1522], ["Mo", 0.0135, 0.8404, 0.0774], ["Te", 0.6733, 0.5078, 0.0043], ["Te", 0.6735, 0.5094, 0.1522], ["Mo", 0.0157, 0.3417, 0.0775], ["Te", 0.6733, 0.0078, 0.004], ["Te", 0.6744, 0.0067, 0.1521], ["Mg", 0.4751, 0.9021, 0.4926], ["O", 0.8558, 0.9601, 0.4937], ["O", 0.0075, 0.5036, 0.3671], ["O", 0.3815, 0.7241, 0.6698], ["Sc", 0.9182, 0.3774, 0.4288], ["O", 0.1, 0.1972, 0.7619], ["O", 0.5437, 0.7169, 0.339], ["O", 0.2648, 0.7195, 0.782], ["O", 0.2674, 0.3173, 0.8614], ["O", 0.6987, 0.2558, 0.5879], ["Sc", 0.0065, 0.4456, 0.7151], ["Sc", 0.615, 0.0385, 0.737], ["Sc", 0.5667, 0.8589, 0.8269], ["O", 0.191, 0.4922, 0.6968], ["O", 0.2086, 0.8483, 0.6432], ["Sc", 0.9132, 0.0431, 0.8], ["O", 0.4038, 0.4261, 0.7338], ["O", 0.2053, 0.6411, 0.5972], ["O", 0.8174, 0.1094, 0.5836], ["Sc", 0.6566, 0.6337, 0.5818], ["O", 0.4887, 0.4822, 0.3222], ["O", 0.8097, 0.6907, 0.7473], ["O", 0.813, 0.1167, 0.7558], ["Sc", 0.7035, 0.3737, 0.6535], ["O", 0.6707, 0.0594, 0.4922], ["Sc", 0.1445, 0.2905, 0.4328], ["O", 0.4984, 0.2953, 0.4141], ["Mg", 0.2491, 0.6977, 0.861], ["O", 0.4857, 0.9901, 0.4124], ["Sc", 0.855, 0.5372, 0.5305], ["Sc", 0.6795, 0.0964, 0.412], ["O", 0.4969, 0.6563, 0.8159], ["O", 0.6638, 0.3991, 0.5036], ["O", 0.8707, 0.3148, 0.5102], ["O", 0.6041, 0.507, 0.7951], ["O", 0.0585, 0.9985, 0.8318], ["O", 0.6096, 0.0504, 0.8211], ["O", 0.4101, 0.0015, 0.7411], ["Sc", 0.065, 0.0172, 0.4858], ["Sc", 0.4053, 0.0993, 0.4199], ["Sc", 0.1832, 0.5796, 0.3938], ["O", 0.6826, 0.9904, 0.6697], ["O", 0.3039, 0.0942, 0.3512], ["Sc", 0.1433, 0.8124, 0.489], ["Sc", 0.4279, 0.3825, 0.6138], ["O", 0.3205, 0.6887, 0.3446], ["Sc", 0.0095, 0.7829, 0.8302], ["O", 0.8808, 0.5175, 0.4516], ["O", 0.9269, 0.9904, 0.3106], ["O", 0.8311, 0.7328, 0.8622], ["Sc", 0.8639, 0.002, 0.3854], ["Sc", 0.4601, 0.3289, 0.4983], ["O", 0.4359, 0.0455, 0.6122], ["Sc", 0.2989, 0.5544, 0.6257], ["Sc", 0.4693, 0.6081, 0.4874], ["O", 0.8057, 0.4466, 0.7201], ["O", 0.2624, 0.4337, 0.3751], ["O", 0.507, 0.482, 0.5442], ["O", 0.1462, 0.7048, 0.4308], ["O", 0.512, 0.3186, 0.6653], ["O", 0.3222, 0.5572, 0.5379], ["Sc", 0.8258, 0.8002, 0.6864], ["O", 0.3139, 0.5085, 0.2429], ["O", 0.5268, 0.8471, 0.7491], ["O", 0.7507, 0.7004, 0.2807], ["O", 0.8063, 0.3775, 0.8654], ["Sc", 0.993, 0.526, 0.8535], ["O", 0.9246, 0.9706, 0.7217], ["Mg", 0.9283, 0.6439, 0.7248], ["Sc", 0.4097, 0.3885, 0.3873], ["O", 0.3087, 0.3221, 0.4587], ["O", 0.7187, 0.2776, 0.4196], ["Sc", 0.0635, 0.6736, 0.6203], ["Sc", 0.229, 0.8177, 0.7244], ["Sc", 0.2311, 0.1406, 0.8594], ["O", 0.1403, 0.5091, 0.8751], ["O", 0.7433, 0.8887, 0.8234], ["O", 0.688, 0.9695, 0.3705], ["Sc", 0.8035, 0.7758, 0.4712], ["O", 0.9751, 0.3903, 0.7928], ["Sc", 0.705, 0.9087, 0.5568], ["O", 0.2583, 0.468, 0.7884], ["Sc", 0.1385, 0.044, 0.7513], ["O", 0.2322, 0.0092, 0.4535], ["Sc", 0.5796, 0.5329, 0.7056], ["Sc", 0.1398, 0.241, 0.5818], ["Sc", 0.221, 0.3498, 0.719], ["Sc", 0.4887, 0.8195, 0.3772], ["O", 0.0446, 0.6566, 0.5364], ["O", 0.2624, 0.36, 0.6365], ["O", 0.1029, 0.8529, 0.7587], ["Sc", 0.7298, 0.4431, 0.7937], ["O", 0.0695, 0.6308, 0.6997], ["O", 0.6361, 0.7414, 0.5177], ["Sc", 0.3535, 0.6462, 0.7497], ["O", 0.9375, 0.1865, 0.8514], ["Sc", 0.3344, 0.0542, 0.5492], ["Sc", 0.6709, 0.2396, 0.5081], ["O", 0.0623, 0.0854, 0.4097], ["O", 0.6362, 0.7165, 0.7197], ["O", 0.1399, 0.9713, 0.5538], ["Sc", 0.377, 0.5669, 0.3158], ["O", 0.6083, 0.2619, 0.7938], ["Sc", 0.62, 0.0775, 0.6157], ["Sc", 0.8999, 0.3184, 0.5942], ["Sc", 0.4256, 0.1278, 0.6818], ["O", 0.0302, 0.0935, 0.6261], ["Sc", 0.0988, 0.9534, 0.6314], ["O", 0.1057, 0.4375, 0.454], ["Sc", 0.6909, 0.4325, 0.4218], ["Mg", 0.3453, 0.8308, 0.602], ["O", 0.9341, 0.2837, 0.6705], ["Sc", 0.6953, 0.7068, 0.8014], ["O", 0.234, 0.0755, 0.6814], ["Sc", 0.4608, 0.1059, 0.8117], ["O", 0.0824, 0.3767, 0.5747], ["Sc", 0.8817, 0.146, 0.5025], ["O", 0.55, 0.5389, 0.4294], ["O", 0.7965, 0.6581, 0.5318], ["Sc", 0.1514, 0.5333, 0.529], ["O", 0.7262, 0.8151, 0.6191], ["O", 0.7789, 0.5778, 0.373], ["Mg", 0.1357, 0.9785, 0.3805], ["O", 0.036, 0.8122, 0.3493], ["O", 0.4225, 0.8142, 0.8825], ["O", 0.889, 0.1817, 0.4209], ["O", 0.3062, 0.1363, 0.7917], ["O", 0.3375, 0.2323, 0.5628], ["O", 0.893, 0.4807, 0.609], ["Mg", 0.8948, 0.8163, 0.3213], ["O", 0.3184, 0.8834, 0.526], ["Sc", 0.8112, 0.2181, 0.8184], ["Sc", 0.4133, 0.4614, 0.814], ["O", 0.4517, 0.7493, 0.4516], ["O", 0.989, 0.8325, 0.464], ["O", 0.9607, 0.776, 0.6507], ["O", 0.5371, 0.8919, 0.578], ["O", 0.3669, 0.0951, 0.8846], ["Sc", 0.1185, 0.3542, 0.8378], ["O", 0.7957, 0.8126, 0.3916], ["Sc", 0.9724, 0.6478, 0.3877], ["O", 0.6176, 0.17, 0.684], ["O", 0.4896, 0.579, 0.6387], ["Sc", 0.5688, 0.7959, 0.6699], ["O", 0.9187, 0.5973, 0.804], ["O", 0.6908, 0.5412, 0.6418], ["O", 0.1002, 0.7174, 0.8723], ["O", 0.0674, 0.188, 0.5062], ["Sc", 0.8845, 0.0986, 0.6736], ["Sc", 0.6447, 0.635, 0.3526], ["O", 0.4768, 0.1559, 0.4985], ["H", 0.7466, 0.6316, 0.2606], ["H", 0.3285, 0.1032, 0.3143], ["H", 0.3312, 0.4415, 0.235], ["H", 0.8922, 0.0042, 0.2784], ["H", 0.7558, 0.3535, 0.8975], ["H", 0.8324, 0.7946, 0.8867], ["H", 0.4343, 0.869, 0.9122], ["H", 0.4012, 0.0993, 0.9199]]}, "definitions": "The barrier for holes is the channel's valence edge less the insulator's, and that for electrons is the insulator's conduction edge less the channel's. By our own rule, the glass's valence edge passes over one filled level for every 20 anions, which in oxides usually puts it 0.2 to 0.7 eV under the highest, and with nitrogen can put it further. Its conduction edge passes over up to as many empty levels that are spread over fewer than ten atoms.", "run_times": ["r²SCAN and HSE06 on the channel in our DFT code, 2 runs (3 to 12 atoms): 17 to 235 s each on 16 vCPUs (AMD EPYC, Intel Xeon).", "melt, quench and vibrations of the glass with PET-MAD, 6 runs (108 atoms): 917 to 2,908 s each on 4 vCPUs (AMD EPYC, Intel Xeon).", "r²SCAN relaxation of the glass in our DFT code, 6 runs (108 atoms): 104 to 347 s each on 16 vCPUs (AMD EPYC, Intel Xeon).", "levels of the glass in our DFT code, once with HSE06 and twice with dielectric-dependent PBE0, 6 runs (108 atoms): 238 to 462 s each on 16 vCPUs (AMD EPYC).", "melt and quench of the film with PET-MAD, 16 runs (159 atoms): 1,037 to 3,453 s each on 4 vCPUs (AMD EPYC, Intel Xeon).", "relaxation of the sheet on the film with PET-MAD and D3, 16 runs (195 atoms): 449 to 844 s each on 4 vCPUs (AMD EPYC).", "r²SCAN+rVV10 relaxation of the stack in our DFT code, 15 runs (195 atoms): 122 to 194 s each on 16 vCPUs (AMD EPYC).", "r²SCAN+rVV10 relaxation of the stack in our DFT code, with no result as it stopped with an error, 2 runs: 103 to 145 s each on 16 vCPUs (AMD EPYC)."]}